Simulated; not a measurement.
{"formula": "BaSrMgP2", "space_group": "Cmc2_1", "property": "relaxed structure and formation energy", "method": {"name": "r²SCAN+rVV10", "program": "dft", "known_error": "On compounds with a large volume per atom in our tests, it missed measured formation enthalpies by 0.06 eV per atom and volumes by 1.7% on average. Its competing phases and elements may have used one too. Put on one zero, their energies agreed within 0.13 meV per atom in nine of ten, but about one magnetic run in fifty ended in another state."}, "notes": ["A learned potential took the relaxation's first steps, and DFT finished it. No distortion of lower symmetry was looked for, except any that an order of spins or orbitals brings, so the crystal may be unstable against one.", "The hull is built from a list of measured and predicted phases of these elements, in the same method. Most of those were relaxed by a learned potential and then loosely by DFT, which in a few left the potential's cell as it was.", "A label such as P1 counts that element's sites, in the structure's order.", "Our list of phases has no other structure of this formula, so none was compared.", "The gap in r²SCAN+rVV10 is typically 20 to 30% too narrow, by our tests."], "values": {"formation_energy_eV_per_atom": -1.249, "energy_above_hull_meV_per_atom": 0, "cohesive_energy_eV_per_atom": 3.86, "band_gap_eV": 1.31, "gap_is_direct": false, "least_direct_gap_eV": 1.49, "density_g_per_cm3": 3.66, "volume_Å3_per_atom": 28.27, "magnetic_order": "none", "dimensions_of_bonding": 3, "is_polar": true, "nearest_neighbours_Å": {"Mg–P": 2.6, "Sr–P": 2.98, "Ba–P": 3.17}, "neighbours": {"Ba": "5 P (1 at 3.17, 2 at 3.25 and 2 at 3.36 Å) [distorted BaP₅ square pyramid]", "Sr": "5 P (1 at 2.98, 2 at 3.08 and 2 at 3.15 Å) [SrP₅ square pyramid; 1 more P at 3.79 Å]", "Mg": "4 P (2 at 2.60, 1 at 2.72 and 1 at 2.74 Å) [MgP₄ tetrahedron, angles 100 to 117°]", "P1": "2 Mg at 2.60 Å (117° apart), 1 Sr at 2.98 Å and 3 Ba (1 at 3.17 and 2 at 3.25 Å)", "P2": "2 Mg at 2.72 and 2.74 Å (127° apart), 4 Sr (2 at 3.08 and 2 at 3.15 Å) and 2 Ba at 3.36 Å"}, "shortest_distances_of_other_pairs_Å": {"Sr–Mg": 3.28, "Ba–Mg": 3.73, "Ba–Sr": 3.74, "Sr–Sr": 3.92}, "lowest_mixture_of_other_formulas": [{"formula": "Ba2MgP2", "space_group": "Ibam", "share_of_atoms": 0.5, "formation_energy_eV_per_atom": -1.214, "structure_is_from": "our own calculations"}, {"formula": "Sr2MgP2", "space_group": "Cmc2_1", "share_of_atoms": 0.5, "formation_energy_eV_per_atom": -1.24, "structure_is_from": "OQMD"}], "energy_above_that_mixture_meV_per_atom": -22}, "structure": {"cell": {"a": 4.42, "b": 17.107, "c": 7.478}, "sites": [["Ba", "4a", 0, 0.203, 0], ["Sr", "4a", 0, 0.0341, 0.3181], ["Mg", "4a", 0, 0.4084, 0.1675], ["P", "4a", 0, 0.1631, 0.5862], ["P", "4a", 0, 0.445, 0.5211]], "relaxed_in": "r²SCAN+rVV10", "before_relaxation": {"source": "a calculated one from the Open Quantum Materials Database", "space_group": "Cmc2_1", "cell": {"a": 4.432, "b": 17.162, "c": 7.579}, "sites": [["Ba", "4a", 0, 0.2037, 0], ["Sr", "4a", 0, 0.0347, 0.3253], ["Mg", "4a", 0, 0.409, 0.1734], ["P", "4a", 0, 0.1631, 0.5928], ["P", "4a", 0, 0.4448, 0.5266]]}}, "notes_on_the_results": {"notes": ["Through its 5 P, Ba shares edges with 2 Ba, 2 Sr and 3 Mg, and corners with 4 Ba (Ba–P–Ba 92°), 7 Sr and 4 Mg. Through its 5 P, Sr shares edges with 2 Ba, 4 Sr and 4 Mg, and corners with 7 Ba, 4 Sr (Sr–P–Sr 142°) and 2 Mg. Through its 4 P, Mg shares edges with 3 Ba and 4 Sr, and corners with 4 Ba, 2 Sr and 4 Mg (Mg–P–Mg 117 to 127°).", "The formation energy is relative to bcc Ba, fcc Sr (ferromagnetic in r²SCAN+rVV10, unlike the real metal; the moments lower that metal by about 8 meV per Sr atom), hcp Mg and black P (measured enthalpies usually start from red P or else from white P, which lies higher).", "The relaxed crystal is itself among the listed phases, one from OQMD.", "No moments survive from a start with parallel spins.", "The band gap is indirect, from Γ to the zone-boundary point k = (0, 1, 0). The least direct gap lies at the zone-boundary point k = (0, 1, 0). Here k is in the reciprocal axes of the conventional cell."]}, "run_times": {"relaxation_and_ground_state": ["The learned potential PET-MAD, first guess at the structure, which DFT may not use (10 atoms): 14 s on 4 vCPUs (AMD EPYC).", "r²SCAN+rVV10 single point, 2 runs (10 atoms): 16 s (45 k-points, spin-polarised) and 19 s (160 k-points) on 4 vCPUs (AMD EPYC).", "r²SCAN+rVV10 relaxation (10 atoms, 45 k-points, 5 steps): 16 s on 4 vCPUs (AMD EPYC).", "r²SCAN+rVV10 single point with band energies (10 atoms, 45 k-points, bands at 62 k-points): 18 s on 16 vCPUs (AMD EPYC).", "r²SCAN+rVV10 single point with band energies, 2 runs (10 atoms, 45 k-points): 10 s (bands at 8 k-points) and 11 s (bands at 10 k-points) on 4 vCPUs (AMD EPYC).", "Together these used 11 vCPU-minutes."]}}